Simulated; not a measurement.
{"fragment": "CH3", "formula": "CH3", "covered_by": "CO*, 10 in the cell, or 9.0 a nm²", "face": "Mo(321)", "about": "Part of a network of reactions for the thermal atomic layer deposition of Mo on itself. The slab was cut from the crystal at rev-vdW-DF2's lattice (a = 3.149 Å), and is 8.2 Å thick, with its lowest 45% of atoms held. It has narrow (110) terraces, between close-packed steps. In rev-vdW-DF2's tests of this slab with Cl, CO and an adatom, a finer k-mesh than the energies' moved an energy of adsorption by up to 0.02 eV (0.9%), a wider cell (where the site was the same) by 0.010 eV (0.5%), and more held layers by 0.007 eV (0.4%), where the percentages are of those energies' mean size.", "method": "Plane-wave PAW DFT in our DFT code. rev-vdW-DF2 made the structures and vibrations, from starts that learned potentials proposed, and r²SCAN+rVV10, optB88-vdW and RPBE are single points on those structures. optB88-vdW is close kin to rev-vdW-DF2, so their agreement shows little. RPBE has no dispersion, so it binds large fragments too weakly, to the slab and to each other. A star marks what is adsorbed. Energies are electronic, with no zero-point energy unless they say so. PET-MAD ran with D3 dispersion. The slab is Mo66, with its lowest 30 atoms held, in a cell of 1.11 nm² by 25 Å, with a dipole correction. Its k-mesh is 2×2 shifted for structures and 3×3 for energies, which are extrapolated from a Gaussian smearing of 0.2 eV. Each energy had a search for lower electronic states. rev-vdW-DF2's also tested for a magnet, and the other methods have spin only where it found one. In a bond or a structure the slab's atoms are marked (s) and the layer's (l), and z is from the slab's highest atom under the layer alone. Atoms count as bonded within 1.22 times the sum of their covalent radii plus 0.1 Å, and hollows of different stacking aren't told apart. Wavenumbers are with the slab held still, so by the reduced mass the stretch of a bond to one of its atoms is too low, by up to about half where that atom is much the lighter. The layer is held still too, so the stretch of a heavy atom's bond to one of its light atoms can be several times too low. The layer's copies are spectators, and whatever the equation names is added to them. Every structure has that same count, which stay whole on the slab but are arranged anew, and its energy is taken against the layer alone, as its own search arranged it, which needn't be the lowest way. What is added can squeeze the spectators into the rest of a small cell, which can cost more than on a wide face at this coverage. Only a metal atom that is added, bare or in a complex, may bond to spectators, and not if one of its ligands is their like. Any other bond to one counts as another species, and so as another step. Whether such a layer would form, or last at a process's temperature, isn't tested here.", "the_layer_alone_in_rev-vdW-DF2": {"copies_by_their_bonds": {"C to 4 Mo; O to 1 Mo": 3, "C to 3 Mo; O to 2 Mo": 2, "C to 1 Mo": 2, "C to 2 Mo; O to 1 Mo": 1, "C to 3 Mo": 1, "C to 3 Mo; O to 1 Mo": 1}}, "known_errors": ["Against 9 binding energies of H, O and small molecules on Ru, Rh and Ir, derived from measurements, the mean absolute error was 0.33 eV (29% of the mean size) in rev-vdW-DF2, 0.49 (43%) in r²SCAN+rVV10, 0.33 (29%) in optB88-vdW and 0.29 (25%) in RPBE. In rev-vdW-DF2, all of them were too strong. RPBE's error is mostly that of NH₃ and two alkanes, which it binds too weakly or not at all. In rev-vdW-DF2, 7 differences between them of over 0.2 eV (0.61 on average) were 25% off, and 100% had the right sign. So rev-vdW-DF2 missed our pass mark (0.2 eV and 25%, with differences under 50% off and 85% right in sign). Trends between faces are barely tested. No measured case had a halogen, a precursor or a large ligand, or was on Mo or a compound.", "That check is of clean faces. Among spectators only two values were checked, water's binding among O on Ru and CO's barrier to burning among O on Rh (with 0.44 of a layer, against the measured 0.5), and the mean absolute error was 0.18 eV (20% of the mean size) in rev-vdW-DF2, 0.33 (37%) in r²SCAN+rVV10, 0.18 (21%) in optB88-vdW and 0.27 (30%) in RPBE. These are too few for a pass.", "A lower arrangement may exist. A fragment that is no step's reactant has seldom had such a start.", "Of 161 random states and tops on covered faces, a search twice as long from another seed found one lower by over 0.1 eV for 29 (18%), by 1.12 eV at most, and only a higher one for 25. It found one for 1 of the 2 that had none.", "In 14 random cases with no spin in the narrower cells, VASP's r²SCAN+rVV10 gave the saddles' heights over their two ends within 0.008 eV of this program's on average (1.0% of their mean size), and 0.04 eV at worst."], "search": "The learned potential PET-MAD relaxed 68 starts, and then 32 changes to the lowest. One more had DFT's state on the clean face, held while the spectators settled. Some were set aside, as it bonded to a spectator (10 starts). Another learned potential relaxed the lowest again. DFT relaxed 6 of the proposed structures.", "reaction": "CH3(g) → CH3*", "its_energy_eV": {"covered": {"rev-vdW-DF2": -2.36, "r²SCAN+rVV10": -2.15, "optB88-vdW": -2.22, "RPBE": -1.42, "range": "0.94 eV, 46% of their mean size (0.21 eV without RPBE)", "signs": "agree"}, "clean": {"rev-vdW-DF2": -2.82, "r²SCAN+rVV10": -2.82, "optB88-vdW": -2.76, "RPBE": -2.34}}, "rise_from_the_clean_face_eV": {"rev-vdW-DF2": 0.46, "r²SCAN+rVV10": 0.67, "optB88-vdW": 0.54, "RPBE": 0.93, "range": "0.47 eV, 72% of their mean size (0.21 eV without RPBE)", "signs": "agree"}, "in_rev-vdW-DF2": {"bonded": "C to 3 Mo", "bonded_on_the_clean_face": "C to 2 Mo", "bonds_to_the_slab_Å": {"C1–Mo(s)": [2.31, 2.46, 2.47]}, "own_bonds_Å": {"C1–H2": 1.12, "C1–H3": 1.11, "C1–H4": 1.12}, "bader_charge_e": -0.4, "bader_charges_e": {"C1": -0.52, "H2": 0.02, "H3": 0.07, "H4": 0.03}, "work_function_eV": {"the_layer_alone": 5.98, "with_it": 5.76}, "wavenumbers_cm-1": "210 267 380 432 471 529 1229 1284 1345 2757 2802 2902", "to_the_nearest_spectators_Å": ["H2–C(l) 2.63", "H4–O(l) 2.89", "H4–C(l) 3.18"], "structure_Å": "C1 0.00 0.00 1.21; H2 0.91 -0.41 1.72; H3 -0.34 0.81 1.89; H4 -0.77 -0.81 1.33; Mo(s) -0.80 -0.74 -1.00; Mo(s) 0.07 1.73 -0.31; Mo(s) 2.01 -0.04 -0.19; C(l) 2.12 -2.57 0.84; O(l) -2.97 -2.42 2.26; C(l) -0.64 -3.63 -0.13"}, "run_times": ["a search for a fragment's layers with the learned potential PET-MAD (110 atoms): 4,876 s on 16 vCPUs (AMD EPYC).", "anneals by molecular dynamics, and relaxations with a learned potential, and not DFT (86 atoms): 76 s on one shared H100.", "relaxations with a learned potential, and not DFT, 2 runs (86 to 90 atoms): 1 s each on one shared H100.", "rev-vdW-DF2 relaxation of a slab in our DFT code, 11 runs (86 to 90 atoms): 122 to 384 s each on 16 vCPUs (AMD EPYC, Intel Xeon).", "rev-vdW-DF2 single point on a slab in our DFT code, with a search for lower electronic states, 3 runs (86 to 90 atoms): 34 to 448 s each on 16 vCPUs (AMD EPYC).", "a search for a fragment's poses with the learned potential PET-MAD (70 atoms): 120 s on 16 vCPUs (Intel Xeon).", "a search for a fragment's poses among spectators with the learned potential PET-MAD (90 atoms): 312 s on 16 vCPUs (AMD EPYC).", "a search for spectators' places around a held fragment with the learned potential PET-MAD (90 atoms): 193 s on 16 vCPUs (AMD EPYC).", "r²SCAN+rVV10 single point on a slab in our DFT code, with a search for lower electronic states, 2 runs (86 to 90 atoms): 206 to 255 s each on 16 vCPUs (AMD EPYC, Intel Xeon).", "optB88-vdW single point on a slab in our DFT code, with a search for lower electronic states, 2 runs (86 to 90 atoms): 69 to 91 s each on 16 vCPUs (AMD EPYC).", "RPBE single point on a slab in our DFT code, with a search for lower electronic states, 2 runs (86 to 90 atoms): 72 to 76 s each on 16 vCPUs (AMD EPYC, Intel Xeon).", "rev-vdW-DF2 force constants of an adsorbate by finite differences in our DFT code (90 atoms): 368 s on 16 vCPUs (AMD EPYC)."]}